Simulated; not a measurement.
{"formula": "Ag3SeF", "space_group": "P2_1/c", "property": "effective masses", "method": {"name": "r²SCAN without spin–orbit coupling or phonons, as the bare bands' conductivity masses, averaged over each edge's carriers at 300 K", "program": "The DFT code and BoltzTraP2 26.3.1"}, "notes": ["A carrier's mass is the harmonic mean over directions.", "The distance to the next band is the least at one k-point, among the states within 0.1 eV of the edge.", "Coordinates of k are in the reciprocal axes of the conventional cell.", "The remaining notes are on the crystal's structure and ground state.", "r²SCAN puts Cu's and Ag's filled d levels too high, so such a compound's gap is typically 0.6 to 1.1 eV too narrow, and can close."], "caution": "Some of these results are doubtful; see the notes after them.", "structure": {"cell": {"a": 7.549, "b": 5.416, "c": 9.714, "beta": 115.87}, "sites": [["Ag", "4e", 0.0139, 0.0583, 0.3115], ["Ag", "4e", 0.2042, 0.6303, 0.5174], ["Ag", "4e", 0.3802, 0.1856, 0.8539], ["Se", "4e", 0.3272, 0.6864, 0.82], ["F", "4e", 0.1498, 0.2183, 0.5672]], "relaxed_in": "r²SCAN", "starting_structure": "a calculated one from the Alexandria database"}, "values": {"electron_mass_mₑ": 0.17, "electron_masses_by_direction_mₑ": {"at 12° from c": 0.091, "along b": 0.22, "at 12° from the normal to the bc plane": 0.4}, "electron_density_of_states_mass_mₑ": 0.19, "effective_density_of_conduction_states_at_300_K_per_cm3": 2.1e+18, "conduction_bottom_at": "Γ", "distance_to_the_next_conduction_band_eV": 1.28, "hole_mass_mₑ": 1.4, "hole_masses_by_direction_mₑ": {"at 4° from c": 0.84, "along b": 1.3, "at 4° from the normal to the bc plane": 5.9}, "hole_density_of_states_mass_mₑ": 3.6, "effective_density_of_valence_states_at_300_K_per_cm3": 1.7e+20, "valence_top_at": "near k = (0.02, 0.28, 0.01)", "distance_to_the_next_valence_band_eV": 0.0}, "ground_state": {"method": "r²SCAN", "program": "dft", "energy_above_hull_meV_per_atom": 0, "magnetic_order": "none"}, "notes_on_the_results": {"notes": ["The gap of these bands, 0.23 eV, is well under HSE06's with spin–orbit coupling, 0.72, so a light band's mass is probably too light."], "on_the_method": {"known_error": "These bands' gap is far from HSE06's, which our tests don't cover, and a light band's mass can then be off by a factor of two or more."}}, "run_times": {"this_property": ["r²SCAN single point with band energies, 6 runs (20 atoms, 72 k-points): from 16 s (bands at 52 k-points) to 57 s (bands at 293 k-points) on 16 vCPUs (AMD EPYC), summing to 4.1 min.", "r²SCAN single point with band energies (20 atoms, 72 k-points, bands at 1 k-point): 22 s on 4 vCPUs (AMD EPYC).", "BoltzTraP2, band interpolation and Boltzmann transport (20 atoms, 5 bands, 745 irreducible k-points): 32 s on 4 vCPUs (AMD EPYC).", "Together these used 69 vCPU-minutes."]}}